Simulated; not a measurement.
{"formula": "Fr2NaTiF6", "space_group": "C2/m", "property": "refractive index and optical absorption", "method": {"name": "r²SCAN+U by independent particles, moved to HSE06's gap, without excitons, local fields, phonons or spin–orbit coupling", "program": "dft", "known_error": "We have no test on magnets, and in our tests on 54 other crystals with direct gaps over 1.2 eV, it missed the refractive index measured below the gap by 3% on average."}, "notes": ["In a magnet one shift for all transitions is crude, and those within an ion's own shell, which colour many such crystals, are missing.", "The onsets share the error of HSE06's gap. In our tests on 44 magnetic insulators of 3d metals, HSE06 missed the measured gap, mostly an edge of absorption, by 0.7 eV on average, and was usually too wide.", "Coordinates of k are in the reciprocal axes of the conventional cell.", "The remaining notes are on the crystal's structure and ground state.", "Nearly all the compounds of Fr from which the hull is built are copies of like elements' compounds, so a missing competing phase is likelier than usual.", "In our tests on five chlorides and bromides, the gap in r²SCAN with a U was up to 1.5 eV too narrow. We have tested no fluoride, whose gap may be several eV too narrow.", "r²SCAN+U can choose the wrong magnetic order, or give one to a crystal that really has none.", "A U can give moments to a compound with one d electron that really has none, as it does the metal SrVO₃, and VO₂, whose ions really pair.", "With a U, an order of the d orbitals can distort a crystal far more than it really does."], "caution": "The crystal's structure or ground state is in some doubt; see the notes after the results.", "values": {"refractive_index_at_long_wavelengths": 1.55, "electronic_permittivity": 2.4, "refractive_index_at_589_nm": 1.56, "birefringence_at_long_wavelengths": 0.004, "birefringence_at_589_nm": 0.004, "abbe_number": 76, "onset_of_direct_absorption_at_1_per_μm_eV": 7.82, "onset_above_band_gap_eV": 4.6, "onset_of_direct_absorption_at_10_per_μm_eV": 8.08, "direct_absorption_at_589_nm_per_μm": 0, "efficiency_of_an_ideal_solar_cell_0.5_μm_thick_by_direct_absorption_percent": 0.2}, "structure": {"cell": {"a": 11.121, "b": 6.385, "c": 10.922, "beta": 109.49}, "sites": [["Fr", "4i", 0.1274, 0, 0.3817], ["Fr", "4i", 0.281, 0, 0.8464], ["Na", "4i", 0.4031, 0, 0.2065], ["Ti", "2a", 0, 0, 0], ["Ti", "2d", 0, 0.5, 0.5], ["F", "4i", 0.1873, 0, 0.1084], ["F", "4i", 0.3972, 0, 0.6203], ["F", "8j", 0.0376, 0.2259, 0.8935], ["F", "8j", 0.1104, 0.2916, 0.6183]], "relaxed_in": "r²SCAN+U (U = 1.4 eV on Ti)", "starting_structure": "a guess, made by putting other elements into another crystal's structure, with its cell estimated from like compounds, by learned potentials and a fit to DFT's volumes"}, "ground_state": {"method": "r²SCAN+U", "program": "dft", "energy_above_hull_meV_per_atom": 0, "magnetic_order": "ferromagnetic", "kind_of_order_is_decided_in_this_method": false}, "notes_on_the_results": {"notes": ["Every transition is moved up by 1.29 eV, which makes the least direct gap 3.22 eV, as in HSE06. That is also its band gap.", "The transition across r²SCAN+U's least direct gap, at the zone-boundary point k = (1, 0, 0), is forbidden or nearly so: its Kane energy 2|p|²/m is under 0.01 eV. No transition at that point up to 3.0 eV higher has a mean Kane energy of 1 eV.", "Direct absorption that is under 1 per μm, but can still matter in a thick piece, begins at the least direct gap of 3.22 eV.", "The polarisations' onsets lie close together: their spread, from where one reaches 1 per μm to where all do, is 0.04 eV.", "Up to 10 eV, the mean ε₂, smoothed by 0.1 eV, has peaks of 0.90 at 8.5 eV and 1.0 at 9.1 eV.", "The remaining notes are on the crystal's structure and ground state.", "The crystal's structure is within 0.1 Å of space group R-3m.", "The crystal's relaxation began in space group R-3m with 20 atoms in the primitive cell, and didn't keep that symmetry.", "The magnetic order is undecided, since the lowest states are too close to rank with confidence."]}, "run_times": {"this_property": ["HSE06 single point with band energies (20 atoms, 18 k-points, bands at 5 k-points, spin-polarised): 54 s on 32 vCPUs (Intel Xeon).", "r²SCAN+U single point with independent-particle optics, 2 runs (20 atoms, 96 k-points, spin-polarised): 46 s (1 k-point for the optics, 42 empty bands) and 20 min (83 empty bands, k·p interpolation between the k-points) on 16 vCPUs.", "Together these used 6.1 vCPU-hours."]}}